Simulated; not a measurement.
{"formula": "InAlN2", "space_group": "Pna2_1", "property": "elastic stiffness", "method": {"name": "r²SCAN, from the stresses under strains of about 1% with the atoms relaxed, at 0 K", "program": "dft", "known_error": "In our tests of r²SCAN on semiconductors and insulators without moments, the bulk modulus was typically 6% from the measured one (167 crystals), and the shear modulus 4%, mostly too high (57)."}, "notes": ["The constants are the independent ones, in Voigt's notation, with x along a and y in the plane of a and b.", "The first three moduli are a polycrystal's, as Hill's means of Reuss's and Voigt's bounds, and they give the sound speeds and the Debye temperature. The hydrostatic bulk modulus is a single crystal's, in the limit of zero pressure. The minimum conductivity is Cahill's estimate of what vibrations alone would carry in the same solid fully disordered, at high temperature, and isn't the crystal's.", "An elastically stable crystal can still have unstable vibrations.", "The remaining notes are on the crystal's structure and ground state.", "The gap in r²SCAN is typically 20 to 30% too narrow, by our tests."], "values": {"bulk_modulus_GPa": 174, "shear_modulus_GPa": 89.6, "young_modulus_GPa": 230, "poisson_ratio": 0.28, "elastically_stable": true, "elastic_constants_GPa": {"C11": 298, "C12": 126, "C13": 94.3, "C22": 297, "C23": 103, "C33": 323, "C44": 82.6, "C55": 78.1, "C66": 93.0}, "density_g_per_cm3": 5.54, "hydrostatic_bulk_modulus_GPa": 174, "bulk_modulus_bounds_GPa": [174, 174], "shear_modulus_bounds_GPa": [88.9, 90.4], "universal_anisotropy_index": 0.08, "bulk_over_shear_modulus": 1.94, "young_moduli_along_x_y_z_GPa": [236, 230, 277], "linear_compressibilities_along_x_y_z_per_TPa": [1.96, 1.86, 1.93], "longitudinal_sound_speed_km_per_s": 7.28, "transverse_sound_speed_km_per_s": 4.02, "mean_sound_speed_km_per_s": 4.48, "debye_temperature_K": 572, "minimum_lattice_thermal_conductivity_W_per_m_K": 1.6}, "structure": {"cell": {"a": 5.714, "b": 6.646, "c": 5.359}, "sites": [["In", "4a", 0.0908, 0.1235, 0], ["Al", "4a", 0.0761, 0.6256, 0.0028], ["N", "4a", 0.0596, 0.6032, 0.3545], ["N", "4a", 0.1042, 0.147, 0.4061]], "relaxed_in": "r²SCAN", "starting_structure": "a calculated one from the Materials Project"}, "ground_state": {"method": "r²SCAN", "program": "dft", "energy_above_hull_meV_per_atom": 14, "magnetic_order": "none"}, "run_times": {"this_property": ["r²SCAN relaxation in a fixed cell for the elastic constants, 5 runs (16 atoms, 96 k-points): from 35 s to 84 s (both of those: 4 steps) on 4 vCPUs (Intel Xeon), summing to 5.2 min.", "r²SCAN relaxation in a fixed cell for the elastic constants (16 atoms, 96 k-points, 4 steps): 18 s on 16 vCPUs (Intel Xeon).", "Together these used 25 vCPU-minutes."]}}